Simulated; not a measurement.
{"formula": "Cs3Sb", "space_group": "Fm-3m", "property": "effective masses", "method": {"name": "r²SCAN+rVV10 without spin–orbit coupling or phonons, as the bare bands' conductivity masses, averaged over each edge's carriers at 300 K", "program": "The DFT code and BoltzTraP2 26.3.1", "known_error": "In our tests against HSE06 with spin–orbit coupling, r²SCAN's mean masses were 8% off for the electrons of 12 semiconductors and 13% off for the holes of nine, which were mostly too light."}, "notes": ["The distance to the next band is the least at one k-point, among the states within 0.1 eV of the edge.", "Spin–orbit coupling on its heavy atoms can change the masses markedly.", "Spin–orbit coupling splits a degenerate valence top, and in our tests on nine cubic crystals made the holes' density-of-states mass 1.8 times lighter.", "The remaining notes are on the crystal's structure and ground state.", "The gap in r²SCAN+rVV10 is typically 20 to 30% too narrow, by our tests.", "With spin–orbit coupling a gap in r²SCAN+rVV10 is usually too narrow, so it needn't be nearer the real one than the gap without."], "structure": {"cell": {"a": 9.084}, "sites": [["Cs", "4a", 0, 0, 0], ["Cs", "8c", 0.25, 0.25, 0.25], ["Sb", "4b", 0.5, 0.5, 0.5]], "relaxed_in": "r²SCAN+rVV10", "starting_structure": "a calculated one from the Materials Project"}, "values": {"electron_mass_mₑ": 0.5, "electron_density_of_states_mass_mₑ": 0.88, "effective_density_of_conduction_states_at_300_K_per_cm3": 2.1e+19, "conduction_bottom_at": "Γ", "distance_to_the_next_conduction_band_eV": 0.0, "hole_mass_mₑ": 0.96, "hole_density_of_states_mass_mₑ": 3.1, "effective_density_of_valence_states_at_300_K_per_cm3": 1.4e+20, "valence_top_at": "X", "distance_to_the_next_valence_band_eV": 0.0}, "ground_state": {"method": "r²SCAN+rVV10", "program": "dft", "energy_above_hull_meV_per_atom": 5, "magnetic_order": "none"}, "notes_on_the_results": {"notes": ["Two bands meet at the conduction bottom.", "Two bands meet at the valence top.", "The remaining notes are on the crystal's structure and ground state.", "The crystal lies 5 meV per atom above another structure of this formula, one from our own calculations in space group Pmmn."]}, "run_times": {"this_property": ["r²SCAN+rVV10 single point with band energies, 4 runs (4 atoms, 4×4×4 k-mesh): from 6 s (bands at 20 k-points) to 11 s (bands at 127 k-points) on 4 vCPUs (AMD EPYC), summing to 36 s.", "r²SCAN+rVV10 single point with band energies, 2 runs (4 atoms, 4×4×4 k-mesh, bands at 320 k-points): 7 to 8 s each on 16 vCPUs (AMD EPYC).", "BoltzTraP2, band interpolation and Boltzmann transport (4 atoms, 6 bands, 267 irreducible k-points): 11 s on 4 vCPUs (AMD EPYC).", "Together these used 7.1 vCPU-minutes."]}}